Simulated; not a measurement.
{"formula": "Hg2SnSiAs4", "space_group": "I-4", "property": "vacancy", "of": {"defect": "Hg vacancy", "site": ["Hg", "2a", 0, 0, 0], "charge": 0}, "method": {"name": "r²SCAN+rVV10 supercell, relaxed in a fixed cell", "program": "dft", "known_error": "In 25 pure metals the vacancy's energy was 0.3 eV from the measured one on average and up to 1.1 eV off; no alloy or metallic compound was checked, and of magnetic compounds only two oxides, whose O vacancies were 0.3 and 0.9 eV too high."}, "notes": ["It is in a supercell of 64 atoms that repeats every 12.0 Å.", "An element's sites are numbered in the order in which the structure lists them.", "The values leave out spin–orbit coupling."], "caution": "Some of these results are doubtful; see the notes after them.", "values": {"formation_energy_with_its_atom_put_in_its_element_eV": 1.32, "the_same_with_no_atom_moved_eV": 2.23, "element_as": "solid Hg (space group R-3m)", "change_of_net_moment_muB": 0.0}, "structure": {"cell": {"a": 5.995, "c": 11.52}, "sites": [["Hg", "2a", 0, 0, 0], ["Hg", "2c", 0, 0.5, 0.25], ["Sn", "2b", 0, 0, 0.5], ["Si", "2d", 0, 0.5, 0.75], ["As", "8g", 0.2289, 0.2697, 0.6332]], "relaxed_in": "r²SCAN+rVV10", "starting_structure": "a calculated one from the Open Quantum Materials Database"}, "ground_state": {"method": "r²SCAN+rVV10", "program": "dft", "energy_above_hull_meV_per_atom": 31, "magnetic_order": "none"}, "notes_on_the_results": {"notes": ["Of the sites that DFT relaxed, the cheapest is Hg1.", "Relaxing moves the nearest atoms: 4 As by 0.36 Å inwards.", "The defect shifts the Fermi level of so small a cell, so the energy can lie 0.5 eV above a lone defect's.", "A learned potential (PET-OMat) gave DFT its first guesses, and found no other low minimum by pushing the atoms around this vacancy. From the undistorted crystal, DFT reached the same energy. Also relaxed: Hg2, 0.08 eV higher (its largest move is As's 0.38 Å).", "The crystal lies above a mixture that has elemental Hg, so Hg's chemical potential in it may be above the element's, which would raise the energy by as much.", "The remaining notes are on the crystal's structure and ground state.", "The ground state's bands, in r²SCAN+rVV10, touch or overlap only slightly, and that functional can close a real gap."]}, "run_times": {"this_property": ["The learned potential PET-OMat, relaxations of a supercell with a vacancy (63 atoms, 2 defect positions): 56 s on 16 vCPUs (AMD EPYC).", "r²SCAN+rVV10 relaxation in a fixed cell, 3 runs (9 k-points, 5 steps): from 43 s (64 atoms) to 49 s (63 atoms) on 16 vCPUs (AMD EPYC), summing to 2.3 min.", "r²SCAN+rVV10 single point, 6 runs (63 atoms): from 45 s (9 k-points, spin-polarised) to 61 s (32 k-points) on 16 vCPUs (AMD EPYC), summing to 5.3 min.", "r²SCAN+rVV10 single point, 7 runs: from 18 s (8 atoms, 72 k-points) to 4.4 min (63 atoms, 9 k-points, spin-polarised) on 4 vCPUs, summing to 14 min.", "r²SCAN+rVV10 relaxation in a fixed cell, 2 runs (63 atoms, 9 k-points, 6 steps): 96 s to 1.9 min each on 4 vCPUs (Intel Xeon 6975P-C).", "Together these used 3.5 vCPU-hours.", "Its runs, timed or not, include those on the perfect crystal, but not any shared ones behind its element's energy."]}}